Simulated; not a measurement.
{"series": "Ions by the loss of NH2 from MO(NH2)2, in the gas", "what_changes": "the central atom, M", "about": "These values are gathered from the members' own records, and the series may have further members that aren't given here. A pair of members is compared in the methods that have both. The methods disagree on it if two put it in opposite orders, each by more than any stated margin, and it's otherwise too close to tell if one is within that margin. Signs are counted likewise. A percentage is null where the mean size is within the margin. Agreement between methods doesn't show that they're right.", "quantities": [{"quantity": "the threshold at 0 K of dissociative attachment, with the electron on what is lost, in eV", "methods_and_checks": ["A threshold is the least energy that an electron has to bring for the parts at rest, with no barrier or resonance calculated, and a negative one means that the step gives out energy. Single points in PySCF, in a triple-zeta basis with diffuse functions (quadruple zeta for CCSD(T)), on ωB97X-D3(BJ) structures, with a shared spin–orbit shift and, unless the value is vertical, zero-point energy. A member may never have been made. Each ion has the lowest form that any start reached. Other isomers weren't searched for, and may lie lower. Thresholds of attachment aren't checked against measurements."], "members": [{"member": "e⁻ + VO(NH2)2 → VO(NH2) + NH2⁻", "note": "ωB97M-V is 0.35 eV from CCSD(T) for this value, so the main value is unsure.", "ωB97M-V": 3.29, "PBE0-D3(BJ)": 3.45, "r²SCAN-D4": 3.76, "B2GP-PLYP-D3(BJ)": 3.63, "CCSD(T)": 3.64}, {"member": "e⁻ + NbO(NH2)2 → NbO(NH2) + NH2⁻", "ωB97M-V": 3.86, "PBE0-D3(BJ)": 3.88, "r²SCAN-D4": 3.87, "B2GP-PLYP-D3(BJ)": 3.91, "CCSD(T)": 3.89}, {"member": "e⁻ + TaO(NH2)2 → TaO(NH2) + NH2⁻", "note": "In ωB97M-V, TaO(NH2) is a mixture of spins (⟨S²⟩ is 0.21, against 0.00 for a pure singlet), and no energy is corrected for that.", "ωB97M-V": 3.94, "PBE0-D3(BJ)": 4.07, "r²SCAN-D4": 4.11, "B2GP-PLYP-D3(BJ)": 4.04, "CCSD(T)": 3.78}, {"member": "e⁻ + MoO(NH2)2 → MoO(NH2) + NH2⁻", "note": "The methods disagree on the spin of MoO(NH2)2: the triplet is lower in PBE0-D3(BJ) and r²SCAN-D4, by up to 0.11 eV. The relaxed MoO(NH2)2 is taken as the singlet in every method.", "ωB97M-V": 3.03, "PBE0-D3(BJ)": 2.89, "r²SCAN-D4": 2.88, "B2GP-PLYP-D3(BJ)": 3.08, "CCSD(T)": 3.01}, {"member": "e⁻ + WO(NH2)2 → WO(NH2) + NH2⁻", "ωB97M-V": 3.99, "PBE0-D3(BJ)": 3.89, "r²SCAN-D4": 3.89, "B2GP-PLYP-D3(BJ)": 4.08, "CCSD(T)": 3.9}], "agreement": {"margin": 0.05, "all methods": {"on_each_member's_sign": {"agree": 5, "disagree": 0}, "on_each_pair's_order": {"agree": 7, "disagree": 2, "too_close_to_tell": 1}}, "PBE0-D3(BJ) against ωB97M-V": {"on_each_member's_sign": {"agree": 5, "disagree": 0}, "on_each_pair's_order": {"agree": 8, "disagree": 0, "too_close_to_tell": 2}, "mean_difference": 0.014, "mean_absolute_difference_as_percent_of_the_mean_size": 3.0, "mean_absolute_difference_in_changes_between_members_as_percent_of_their_mean_size": 32.3}, "r²SCAN-D4 against ωB97M-V": {"on_each_member's_sign": {"agree": 5, "disagree": 0}, "on_each_pair's_order": {"agree": 8, "disagree": 0, "too_close_to_tell": 2}, "mean_difference": 0.08, "mean_absolute_difference_as_percent_of_the_mean_size": 5.0, "mean_absolute_difference_in_changes_between_members_as_percent_of_their_mean_size": 58.8}, "B2GP-PLYP-D3(BJ) against ωB97M-V": {"on_each_member's_sign": {"agree": 5, "disagree": 0}, "on_each_pair's_order": {"agree": 9, "disagree": 0, "too_close_to_tell": 1}, "mean_difference": 0.126, "mean_absolute_difference_as_percent_of_the_mean_size": 3.5, "mean_absolute_difference_in_changes_between_members_as_percent_of_their_mean_size": 24.5}, "CCSD(T) against ωB97M-V": {"on_each_member's_sign": {"agree": 5, "disagree": 0}, "on_each_pair's_order": {"agree": 7, "disagree": 1, "too_close_to_tell": 2}, "mean_difference": 0.022, "mean_absolute_difference_as_percent_of_the_mean_size": 3.6, "mean_absolute_difference_in_changes_between_members_as_percent_of_their_mean_size": 44.4}}}, {"quantity": "the threshold at 0 K of dissociative ionisation, in eV", "methods_and_checks": ["A threshold is the least energy that an electron has to bring for the parts at rest, with no barrier or resonance calculated, and a negative one means that the step gives out energy. Single points in PySCF, in a triple-zeta basis with diffuse functions (quadruple zeta for CCSD(T)), on ωB97X-D3(BJ) structures, with a shared spin–orbit shift and, unless the value is vertical, zero-point energy. A member may never have been made. Each ion has the lowest form that any start reached. Other isomers weren't searched for, and may lie lower. The check that follows covers only the members that are marked as within it. On 16 measured thresholds of dissociative ionisation (of halomethanes, three hydrides and three carbonyls), ωB97M-V is off by a mean of 0.25 eV (2.1%), which passes the limit of 3% that was set beforehand, as do its trends."], "members": [{"member": "e⁻ + VO(NH2)2 → VO(NH2)⁺ + NH2 + 2 e⁻", "note": "In the reference determinant of B2GP-PLYP-D3(BJ), VO(NH2)⁺ is a mixture of spins (⟨S²⟩ is 1.00, against 0.75 for a pure doublet), which makes B2GP-PLYP-D3(BJ) less sure.", "ωB97M-V": 11.47, "PBE0-D3(BJ)": 11.43, "r²SCAN-D4": 11.47, "B2GP-PLYP-D3(BJ)": 11.51, "CCSD(T)": 11.58}, {"member": "e⁻ + NbO(NH2)2 → NbO(NH2)⁺ + NH2 + 2 e⁻", "ωB97M-V": 11.37, "PBE0-D3(BJ)": 11.29, "r²SCAN-D4": 11.25, "B2GP-PLYP-D3(BJ)": 11.29, "CCSD(T)": 11.38}, {"member": "e⁻ + TaO(NH2)2 → TaO(NH2)⁺ + NH2 + 2 e⁻", "ωB97M-V": 11.89, "PBE0-D3(BJ)": 11.73, "r²SCAN-D4": 11.7, "B2GP-PLYP-D3(BJ)": 11.73, "CCSD(T)": 11.78}, {"member": "e⁻ + MoO(NH2)2 → MoO(NH2)⁺ + NH2 + 2 e⁻", "note": "The methods disagree on the spin of MoO(NH2)2: the triplet is lower in PBE0-D3(BJ) and r²SCAN-D4, by up to 0.11 eV. The relaxed MoO(NH2)2 is taken as the singlet in every method.", "ωB97M-V": 11.24, "PBE0-D3(BJ)": 11.07, "r²SCAN-D4": 11.14, "B2GP-PLYP-D3(BJ)": 11.25, "CCSD(T)": 11.39}, {"member": "e⁻ + WO(NH2)2 → WO(NH2)⁺ + NH2 + 2 e⁻", "note": "The singlet of WO(NH2)⁺ lies too close to its triplet to be sure of its spin.", "ωB97M-V": 12.36, "PBE0-D3(BJ)": 12.1, "r²SCAN-D4": 12.02, "B2GP-PLYP-D3(BJ)": 12.27, "CCSD(T)": 12.3}], "agreement": {"margin": 0.05, "all methods": {"on_each_member's_sign": {"agree": 5, "disagree": 0}, "on_each_pair's_order": {"agree": 9, "disagree": 0, "too_close_to_tell": 1}}, "PBE0-D3(BJ) against ωB97M-V": {"on_each_member's_sign": {"agree": 5, "disagree": 0}, "on_each_pair's_order": {"agree": 10, "disagree": 0}, "mean_difference": -0.142, "mean_absolute_difference_as_percent_of_the_mean_size": 1.2, "mean_absolute_difference_in_changes_between_members_as_percent_of_their_mean_size": 19.2}, "r²SCAN-D4 against ωB97M-V": {"on_each_member's_sign": {"agree": 5, "disagree": 0}, "on_each_pair's_order": {"agree": 10, "disagree": 0}, "mean_difference": -0.15, "mean_absolute_difference_as_percent_of_the_mean_size": 1.3, "mean_absolute_difference_in_changes_between_members_as_percent_of_their_mean_size": 27.9}, "B2GP-PLYP-D3(BJ) against ωB97M-V": {"on_each_member's_sign": {"agree": 5, "disagree": 0}, "on_each_pair's_order": {"agree": 9, "disagree": 0, "too_close_to_tell": 1}, "mean_difference": -0.056, "mean_absolute_difference_as_percent_of_the_mean_size": 0.7, "mean_absolute_difference_in_changes_between_members_as_percent_of_their_mean_size": 18.1}, "CCSD(T) against ωB97M-V": {"on_each_member's_sign": {"agree": 5, "disagree": 0}, "on_each_pair's_order": {"agree": 9, "disagree": 0, "too_close_to_tell": 1}, "mean_difference": 0.02, "mean_absolute_difference_as_percent_of_the_mean_size": 0.8, "mean_absolute_difference_in_changes_between_members_as_percent_of_their_mean_size": 25.0}}}, {"quantity": "the threshold at 0 K of dissociative attachment, with the electron on what remains, in eV", "methods_and_checks": ["A threshold is the least energy that an electron has to bring for the parts at rest, with no barrier or resonance calculated, and a negative one means that the step gives out energy. Single points in PySCF, in a triple-zeta basis with diffuse functions (quadruple zeta for CCSD(T)), on ωB97X-D3(BJ) structures, with a shared spin–orbit shift and, unless the value is vertical, zero-point energy. A member may never have been made. Each ion has the lowest form that any start reached. Other isomers weren't searched for, and may lie lower. Thresholds of attachment aren't checked against measurements."], "members": [{"member": "e⁻ + VO(NH2)2 → VO(NH2)⁻ + NH2", "note": "CCSD(T) is unsure, since its triples move it by 0.60 eV for this value.", "ωB97M-V": 2.77, "PBE0-D3(BJ)": 2.68, "r²SCAN-D4": 2.93, "B2GP-PLYP-D3(BJ)": 3.09, "CCSD(T)": 3.05}, {"member": "e⁻ + NbO(NH2)2 → NbO(NH2)⁻ + NH2", "note": "The doublet of NbO(NH2)⁻ lies too close to its quartet to be sure of its spin.", "ωB97M-V": 3.55, "PBE0-D3(BJ)": 3.42, "r²SCAN-D4": 3.43, "B2GP-PLYP-D3(BJ)": 3.66, "CCSD(T)": 3.57}, {"member": "e⁻ + TaO(NH2)2 → TaO(NH2)⁻ + NH2", "ωB97M-V": 3.61, "PBE0-D3(BJ)": 3.66, "r²SCAN-D4": 3.69, "B2GP-PLYP-D3(BJ)": 3.67, "CCSD(T)": 3.49}, {"member": "e⁻ + MoO(NH2)2 → MoO(NH2)⁻ + NH2", "note": "The methods disagree on the spin of MoO(NH2)2: the triplet is lower in PBE0-D3(BJ) and r²SCAN-D4, by up to 0.11 eV. The relaxed MoO(NH2)2 is taken as the singlet in every method. In the reference determinant of B2GP-PLYP-D3(BJ), MoO(NH2)⁻ is a mixture of spins (⟨S²⟩ is 2.26, against 2.00 for a pure triplet), which makes B2GP-PLYP-D3(BJ) less sure.", "ωB97M-V": 2.76, "PBE0-D3(BJ)": 2.72, "r²SCAN-D4": 2.76, "B2GP-PLYP-D3(BJ)": 2.91, "CCSD(T)": 2.78}, {"member": "e⁻ + WO(NH2)2 → WO(NH2)⁻ + NH2", "note": "The methods disagree on the spin of WO(NH2)⁻: the singlet is lower in r²SCAN-D4, by up to 0.02 eV. The relaxed WO(NH2)⁻ is taken as the triplet in every method.", "ωB97M-V": 3.32, "PBE0-D3(BJ)": 3.35, "r²SCAN-D4": 3.46, "B2GP-PLYP-D3(BJ)": 3.49, "CCSD(T)": 3.31}], "agreement": {"margin": 0.05, "all methods": {"on_each_member's_sign": {"agree": 5, "disagree": 0}, "on_each_pair's_order": {"agree": 7, "disagree": 1, "too_close_to_tell": 2}}, "PBE0-D3(BJ) against ωB97M-V": {"on_each_member's_sign": {"agree": 5, "disagree": 0}, "on_each_pair's_order": {"agree": 9, "disagree": 0, "too_close_to_tell": 1}, "mean_difference": -0.036, "mean_absolute_difference_as_percent_of_the_mean_size": 2.1, "mean_absolute_difference_in_changes_between_members_as_percent_of_their_mean_size": 19.4}, "r²SCAN-D4 against ωB97M-V": {"on_each_member's_sign": {"agree": 5, "disagree": 0}, "on_each_pair's_order": {"agree": 8, "disagree": 0, "too_close_to_tell": 2}, "mean_difference": 0.052, "mean_absolute_difference_as_percent_of_the_mean_size": 3.1, "mean_absolute_difference_in_changes_between_members_as_percent_of_their_mean_size": 28.2}, "B2GP-PLYP-D3(BJ) against ωB97M-V": {"on_each_member's_sign": {"agree": 5, "disagree": 0}, "on_each_pair's_order": {"agree": 8, "disagree": 0, "too_close_to_tell": 2}, "mean_difference": 0.162, "mean_absolute_difference_as_percent_of_the_mean_size": 5.1, "mean_absolute_difference_in_changes_between_members_as_percent_of_their_mean_size": 23.4}, "CCSD(T) against ωB97M-V": {"on_each_member's_sign": {"agree": 5, "disagree": 0}, "on_each_pair's_order": {"agree": 8, "disagree": 1, "too_close_to_tell": 1}, "mean_difference": 0.038, "mean_absolute_difference_as_percent_of_the_mean_size": 2.8, "mean_absolute_difference_in_changes_between_members_as_percent_of_their_mean_size": 33.5}}}]}